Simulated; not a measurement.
{"formula": "Cs2S3", "space_group": "Cmc2_1", "property": "Seebeck coefficient against doping and temperature", "of": {"carriers": "holes"}, "method": {"name": "Boltzmann equation at a constant relaxation time, on r²SCAN's bands with spin–orbit coupling and without rVV10", "program": "The DFT code and BoltzTraP2 26.3.1", "known_error": "In our only tests with gaps over 1 eV in r²SCAN, on three oxides and TiCoSb, whose gaps reach 2.2 eV, it fell short of all 14 measured coefficients, typically by a third."}, "notes": ["BoltzTraP2 interpolated the bands from 164 k-points that symmetry leaves distinct, and misses further points near the edges by about 1 meV.", "Each mass is that of one parabolic band with as many holes and the same conductivity or Seebeck coefficient.", "The values without an axis are for grains of all orientations side by side.", "While one sign of carrier conducts, the coefficient depends on how the relaxation time changes with energy, and not on its length. The second set of values has scattering in proportion to the density of states, which in doped crystals missed measurements by more, nearly always falling short, and sometimes had the wrong sign.", "The highest power factor is sought among the dopings of 10¹⁷ to 10²¹ per cm³ that give the coefficient the carriers' own sign, and leave the Fermi level within 0.5 eV of the gap.", "Doping only moves the Fermi level in the static crystal's bands, which is crude at 10²¹ per cm³. Phonon drag and polarons are left out, and whether the crystal can be so doped or so heated isn't calculated.", "The remaining notes are on the crystal's structure and ground state.", "The gap in r²SCAN+rVV10 is typically 20 to 30% too narrow, by our tests."], "caution": "Some of these results are doubtful; see the notes after them.", "values": {"net_doping_per_cm3": [1e+18, 1e+19, 1e+20, 1e+21], "seebeck_coefficient_microvolt_per_K": {"300 K": [708, 510, 313, 126], "600 K": [767, 569, 370, 170], "900 K": [776, 588, 389, 186]}, "seebeck_coefficient_with_scattering_by_density_of_states_microvolt_per_K": {"300 K": [638, 440, 245, 72], "600 K": [727, 528, 330, 135], "900 K": [611, 561, 364, 164]}, "seebeck_coefficient_by_axis_microvolt_per_K": {"a": {"300 K": [694, 496, 299, 111], "600 K": [759, 561, 362, 164], "900 K": [759, 583, 384, 182]}, "b": {"300 K": [691, 493, 296, 112], "600 K": [762, 564, 366, 169], "900 K": [783, 589, 390, 190]}, "c": {"300 K": [722, 523, 326, 137], "600 K": [772, 574, 375, 174], "900 K": [782, 590, 391, 187]}}, "conductivity_over_relaxation_time_1e18_per_ohm_m_s": {"300 K": [0.0041, 0.041, 0.4, 3.1], "600 K": [0.0021, 0.021, 0.21, 1.8], "900 K": [0.0014, 0.014, 0.14, 1.2]}, "conductivity_over_relaxation_time_by_axis_1e18_per_ohm_m_s": {"a": {"300 K": [0.0039, 0.038, 0.37, 2.7], "600 K": [0.0018, 0.018, 0.18, 1.5], "900 K": [0.0012, 0.012, 0.12, 1.0]}, "b": {"300 K": [0.0019, 0.019, 0.18, 1.3], "600 K": [0.0009, 0.009, 0.088, 0.74], "900 K": [0.00059, 0.0059, 0.058, 0.51]}, "c": {"300 K": [0.0065, 0.065, 0.64, 5.3], "600 K": [0.0037, 0.037, 0.36, 3.2], "900 K": [0.0025, 0.025, 0.24, 2.2]}}, "undoped_seebeck_coefficient_microvolt_per_K": {"900 K": -914}, "undoped_seebeck_coefficient_with_scattering_by_density_of_states_microvolt_per_K": {"900 K": -934}, "undoped_seebeck_coefficient_by_axis_microvolt_per_K": {"a": {"900 K": -961}, "b": {"900 K": -782}, "c": {"900 K": -854}}, "undoped_conductivity_over_relaxation_time_1e18_per_ohm_m_s": {"900 K": 0.00053}, "undoped_conductivity_over_relaxation_time_by_axis_1e18_per_ohm_m_s": {"a": {"900 K": 0.00096}, "b": {"900 K": 9.9e-05}, "c": {"900 K": 0.00052}}, "undoped_carriers_of_each_sign_per_cm3": {"900 K": 1.4e+16}, "fermi_level_below_the_valence_band_top_eV": {"300 K": [-0.16, -0.1, -0.04, 0.04], "600 K": [-0.38, -0.26, -0.14, -0.01], "900 K": [-0.61, -0.43, -0.25, -0.07]}, "conductivity_mass_in_electron_masses": {"300 K": [6.9, 6.9, 7.1, 9.1], "600 K": [13, 13, 13, 16], "900 K": [20, 20, 20, 23]}, "seebeck_mass_in_electron_masses": {"300 K": [5.3, 5.3, 5.3, 4.8], "600 K": [4.2, 4.2, 4.1, 3.7], "900 K": [3.2, 3.2, 3.2, 2.8]}, "highest_power_factor_over_relaxation_time_1e10_W_per_m_K2_s": {"300 K": 5.8, "600 K": 5.4, "900 K": 4.3}, "doping_at_that_power_factor_per_cm3": {"300 K": 5e+20, "600 K": 7e+20, "900 K": 8e+20}, "seebeck_coefficient_at_that_power_factor_microvolt_per_K": {"300 K": 184, "600 K": 197, "900 K": 204}, "gap_of_these_bands_eV": 1.65}, "structure": {"cell": {"a": 7.619, "b": 11.006, "c": 7.957}, "sites": [["Cs", "4a", 0, 0.0704, 0], ["Cs", "4a", 0, 0.3983, 0.7738], ["S", "4a", 0, 0.2938, 0.3053], ["S", "8b", 0.2204, 0.3346, 0.1599]], "relaxed_in": "r²SCAN+rVV10", "starting_structure": "a measured one from the Crystallography Open Database"}, "ground_state": {"method": "r²SCAN+rVV10", "program": "dft", "energy_above_hull_meV_per_atom": 0, "magnetic_order": "none"}, "notes_on_the_results": {"notes": ["The undoped crystal's own electrons and holes change the coefficient by 10 μV/K or more up to 10¹⁸ per cm³ at 900 K, and the second set's often at heavier doping and lower temperature too. Those values hang on the gap, and on giving electrons and holes the same relaxation time. r²SCAN usually makes a gap too narrow. HSE06 gives these bands a gap of 2.41 eV.", "The holes are so heavy that they may hop rather than move in bands, which the calculation assumes.", "The bands have a gap of 1.65 eV, against a gap of 1.66 eV without spin–orbit coupling.", "Within 0.3 eV of their top, the valence bands have maxima at a point near k = (0.63, 0, 0) (2 valleys) and at the zone-boundary point k = (0, 0, 0.5) (one valley, 0.09 eV lower). Here k is in the reciprocal axes of the conventional cell. Valleys with a barrier of under 15 meV between them count as one.", "The undoped values hang on the gap, and the coefficient above all on the assumption that electrons and holes have the same relaxation time. At 900 K they hold only for a perfect crystal, since a real one's defects can outnumber so few carriers. At 900 K the coefficient can be tens of μV/K off, since the sums count no state over 18 kT from the Fermi level. At 300 and 600 K the gap is too wide for the sums to give them."]}, "run_times": {"this_property": ["r²SCAN single point, 2 runs (10 atoms): 12 s (36 k-points) and 18 s (128 k-points) on 4 vCPUs (AMD EPYC).", "r²SCAN single point with band energies, 2 runs (10 atoms, 36 k-points): 12 s (bands at 10 k-points) and 24 s (bands at 56 k-points) on 4 vCPUs (AMD EPYC).", "r²SCAN+SOC single point with band energies, 3 runs (10 atoms, 36 k-points): from 18 s (bands at 32 k-points) to 35 s (bands at 105 k-points) on 16 vCPUs (AMD EPYC), summing to 77 s.", "BoltzTraP2, band interpolation and Boltzmann transport (10 atoms, 12 bands, 164 irreducible k-points): 6 s on 4 vCPUs (AMD EPYC).", "BoltzTraP2, band interpolation and search for valleys (10 atoms, 12 bands, 164 irreducible k-points): 3 s on 4 vCPUs (AMD EPYC).", "Together these used 26 vCPU-minutes."]}}